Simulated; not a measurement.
{"formula": "AlO(OH)", "space_group": "Pnma", "property": "relaxed structure and ground state", "method": {"name": "r²SCAN+D3", "program": "dft", "in_general": "The crystal is relaxed with density functional theory in a plane-wave PAW code, using r²SCAN+D3, with spin. That is r²SCAN, a meta-GGA functional, with the D3(BJ) correction for dispersion forces. DFT starts from a learned potential's guess (PET-MAD or PET-OMat) where that lies near the starting structure, and from the starting structure too where the guess goes far. A few collinear magnetic orders are tried wherever a moment survives, and the relaxation keeps the starting symmetry unless such an order lowers it. All this is at 0 K, for perfectly ordered crystals, without zero-point energy, spin–orbit coupling or a Hubbard U. D3 adds an attraction between pairs of atoms, whose strength goes by their elements and their numbers of neighbours. It is used with Becke–Johnson damping and without its three-body term. D4 has one, but its pair terms differ too, since they depend on charges and have other fitted numbers. In the binding between layers, chains or molecules, that difference outweighed the triples in about half of 38 crystals that we compared. For some elements the pairs' strength can change abruptly with the number of neighbours, which put steps of up to 75 meV per atom in the energies of their measured crystals as we scaled the cells. Such steps turned up with Cr, Mn, Fe, Co, Ni, Ge, Mo, Tc, Ru, Pd, In, Sn, W, Re, Tl and Pb, though seldom with some of them."}, "structure": {"cell": {"a": 9.387, "b": 2.834, "c": 4.375}, "sites": [["Al", "4c", 0.1439, 0.25, 0.0468], ["O", "4c", 0.3018, 0.25, 0.7917], ["O", "4c", 0.4461, 0.25, 0.3024], ["H", "4c", 0.4106, 0.25, 0.0876]], "relaxed_in": "r²SCAN+D3", "starting_structure": "a measured one from the Crystallography Open Database", "before_relaxation": {"space_group": "Pnma", "cell": {"a": 9.425, "b": 2.845, "c": 4.401}, "sites": [["Al", "4c", 0.1446, 0.25, 0.0448], ["O", "4c", 0.3012, 0.25, 0.7877], ["O", "4c", 0.4465, 0.25, 0.303], ["H", "4c", 0.4124, 0.25, 0.0905]]}}, "values": {"volume_Å3_per_atom": 7.28, "density_g_per_cm3": 3.42, "formation_energy_eV_per_atom": -2.535, "band_gap_eV": 6.72, "least_direct_gap_eV": 6.72, "magnetic_order": "none"}, "measured": ["Measured at an unlisted temperature: a = 9.425 Å, b = 2.845 Å and c = 4.401 Å (Hill, Physics and Chemistry of Minerals, 1979; COD 9005758). The relaxed volume is 1.4% smaller. In the measured cell, the relaxed fractional coordinates put every atom within 0.03 Å of its measured place."], "notes_on_the_results": {"notes": ["Relaxed AlO(OH): space group Pnma, 16 atoms in the primitive cell, 7.28 Å³ per atom, 3.42 g/cm³", "Neighbours: Al has 6 O (2 at 1.85, 1 at 1.86 and 3 at 1.97 Å) [AlO₆ octahedron, angles 77 to 100°]. O1 has 1 H at 1.65 Å on another atom and 3 Al (2 at 1.85 and 1 at 1.86 Å). O2 has 1 H at 1.00 Å and 3 Al at 1.97 Å. H has 1 O at 1.00 Å, and faces 1 O at 1.65 Å (O–H···O 161°). The shortest Al–Al distance is 2.83 Å.", "Formation energy: −2.535 eV per atom, from fcc Al (space group Fm-3m), O₂ molecules and H₂ molecules.", "Magnetism: no moments survive from a start with parallel spins.", "Band gap (r²SCAN+D3): 6.72 eV, direct, at Γ."]}, "run_times": {"this_calculation": ["r²SCAN+D3 single point, 2 runs (16 atoms): 6 s (324 k-points) and 8 s (80 k-points, spin-polarised) on 4 vCPUs (AMD EPYC).", "r²SCAN+D3 relaxation (16 atoms, 80 k-points, 7 steps): 6 s on 4 vCPUs (AMD EPYC).", "r²SCAN+D3 single point with band energies (16 atoms, 80 k-points, bands at 126 k-points): 4 s on 16 vCPUs (AMD EPYC).", "r²SCAN+D3 single point with band energies (16 atoms, 80 k-points, bands at 4 k-points): 4 s on 4 vCPUs (AMD EPYC).", "s-dftd3, D3 dispersion energies at several volumes (16 atoms): 1 s on 4 vCPUs (Intel Xeon).", "Together these used 2.7 vCPU-minutes."]}}